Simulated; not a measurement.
{"formula": "C10H10LiNO3", "space_group": "C2", "property": "band gap", "method": {"name": "HSE06, without phonons or spin–orbit coupling, but for the values that name the coupling", "program": "dft", "known_error": "In our tests on 150 semiconductors to which it gave 1 to 4 eV, HSE06 missed the measured gap by 0.3 eV on average, and was up to about 1 eV too narrow in ionic ones."}, "notes": ["Coordinates of k are in the reciprocal axes of the conventional cell."], "structure": {"cell": {"a": 14.362, "b": 5.045, "c": 13.557, "beta": 112.73}, "sites": [["Li", "4c", 0.1913, 0.0058, 0.01], ["C", "4c", 0.0045, 0.2224, 0.7492], ["C", "4c", 0.0043, 0.3752, 0.1583], ["C", "4c", 0.0959, 0.5121, 0.9105], ["C", "4c", 0.127, 0.7083, 0.626], ["C", "4c", 0.1297, 0.524, 0.549], ["C", "4c", 0.154, 0.6041, 0.2873], ["C", "4c", 0.1943, 0.6949, 0.7305], ["C", "4c", 0.2018, 0.3278, 0.5792], ["C", "4c", 0.2271, 0.8093, 0.3145], ["C", "4c", 0.2297, 0.9953, 0.2347], ["O", "4c", 0.0952, 0.7571, 0.9217], ["O", "4c", 0.166, 0.9824, 0.138], ["O", "4c", 0.1716, 0.3619, 0.9506], ["N", "4c", 0.0844, 0.5733, 0.1921], ["H", "4c", 0.0219, 0.2341, 0.1064], ["H", "4c", 0.0239, 0.3532, 0.6958], ["H", "4c", 0.0637, 0.0756, 0.7824], ["H", "4c", 0.0652, 0.1162, 0.2963], ["H", "4c", 0.0709, 0.8655, 0.6022], ["H", "4c", 0.075, 0.5366, 0.4675], ["H", "4c", 0.0871, 0.7145, 0.1378], ["H", "4c", 0.1556, 0.4659, 0.3493], ["H", "4c", 0.1926, 0.8372, 0.7898], ["H", "4c", 0.2055, 0.1828, 0.5214]], "relaxed_in": "r²SCAN+rVV10", "starting_structure": "a measured one from the Crystallography Open Database"}, "values": {"band_gap_eV": 2.97, "gap_type": "indirect, but nearly direct", "valence_top_at": "zone-boundary point k = (0, 0, 0.5)", "conduction_bottom_at": "zone-boundary point k = (1, 0, −0.5)", "least_direct_gap_eV": 2.98, "least_direct_gap_at": "zone-boundary point k = (0, 0, 0.5)", "band_gap_with_spin_orbit_eV": 2.97}, "ground_state": {"method": "r²SCAN+rVV10", "program": "dft", "energy_above_hull_meV_per_atom": 158, "band_gap_eV": 2.28, "magnetic_order": "none"}, "notes_on_the_results": {"notes": ["Spin–orbit coupling doesn't change the gap in r²SCAN on this structure, and so is taken not to change HSE06's.", "The remaining notes are on the crystal's structure and ground state.", "Its volume ends 5% smaller than in the measured structure from which it began. The calculation leaves out thermal and zero-point expansion."]}, "run_times": {"this_property": ["HSE06 single point with band energies (50 atoms, 25 k-points, bands at 6 k-points): 88 s on 16 vCPUs (AMD EPYC).", "r²SCAN single point, 2 runs (50 atoms): 8 s (25 k-points) and 21 s (120 k-points) on 16 vCPUs (AMD EPYC).", "r²SCAN single point with band energies, 3 runs (50 atoms, 25 k-points): from 14 s (bands at 20 k-points) to 32 s (bands at 78 k-points) on 16 vCPUs (AMD EPYC), summing to 68 s.", "r²SCAN+SOC single point with band energies (50 atoms, 25 k-points, with a search for the band edges over many further k-points): 1.7 min on 16 vCPUs (AMD EPYC).", "Together these used 77 vCPU-minutes.", "Of these, the runs added for a study of the band edges with spin–orbit coupling (methods run: r²SCAN, r²SCAN+SOC) used 54 vCPU-minutes.", "A calculation may also rest on runs that weren't added for it."]}}